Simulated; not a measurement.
{"formula": "ScGaO3", "space_group": "P6_3/mmc", "property": "Seebeck coefficient against doping and temperature", "of": {"carriers": "electrons"}, "method": {"name": "Boltzmann equation at a constant relaxation time, on HSE06's bands with spin–orbit coupling, as our own script fitted them to its levels and r²SCAN's", "program": "The DFT code and BoltzTraP2 26.3.1", "known_error": "In our only tests with gaps over 1 eV in r²SCAN, on three oxides and TiCoSb, whose gaps reach 2.2 eV, it fell short of all 14 measured coefficients, typically by a third. Our checks add no k-points between the lines that a note describes, so a value can occasionally be off by several times what they show, above all where many bands cross near an edge, as in a supercell."}, "notes": ["Each mass is that of one parabolic band with as many electrons and the same conductivity or Seebeck coefficient.", "The values without an axis are for grains of all orientations side by side.", "While one sign of carrier conducts, the coefficient depends on how the relaxation time changes with energy, and not on its length. The second set of values has scattering in proportion to the density of states, which in doped crystals missed measurements by more, nearly always falling short, and sometimes had the wrong sign.", "The highest power factor is sought among the dopings of 10¹⁷ to 10²¹ per cm³ that give the coefficient the carriers' own sign, and leave the Fermi level within 0.5 eV of the gap.", "Doping only moves the Fermi level in the static crystal's bands, which is crude at 10²¹ per cm³. Phonon drag and polarons are left out, and whether the crystal can be so doped or so heated isn't calculated.", "The remaining notes are on the crystal's structure and ground state.", "The gap in r²SCAN is typically 20 to 30% too narrow, by our tests."], "caution": "The crystal's structure or ground state is in some doubt; see the notes after the results.", "values": {"net_doping_per_cm3": [1e+18, 1e+19, 1e+20, 1e+21], "seebeck_coefficient_microvolt_per_K": {"300 K": [-372, -185, -55, null], "600 K": [-463, -269, -104, null], "900 K": [-518, -322, -144, null]}, "seebeck_coefficient_with_scattering_by_density_of_states_microvolt_per_K": {"300 K": [-326, -144, -33, null], "600 K": [-414, -222, -69, null], "900 K": [-466, -271, -100, null]}, "seebeck_coefficient_by_axis_microvolt_per_K": {"a": {"300 K": [-372, -185, -56, null], "600 K": [-464, -270, -105, null], "900 K": [-519, -323, -145, null]}, "c": {"300 K": [-372, null, -55, null], "600 K": [-462, -268, -102, null], "900 K": [-515, -319, -140, null]}}, "conductivity_over_relaxation_time_1e18_per_ohm_m_s": {"300 K": [0.071, 0.7, 6.5, null], "600 K": [0.068, 0.67, 6.4, null], "900 K": [0.066, 0.65, 6.2, null]}, "conductivity_over_relaxation_time_by_axis_1e18_per_ohm_m_s": {"a": {"300 K": [0.073, 0.72, 6.8, null], "600 K": [0.07, 0.7, 6.7, null], "900 K": [0.068, 0.68, 6.5, null]}, "c": {"300 K": [0.066, null, 6.0, null], "600 K": [0.063, 0.62, 5.8, null], "900 K": [0.06, 0.6, 5.7, null]}}, "fermi_level_above_the_conduction_band_bottom_eV": {"300 K": [-0.04, 0.03, 0.19, null], "600 K": [-0.15, -0.02, 0.18, null], "900 K": [-0.27, -0.09, 0.16, null]}, "conductivity_mass_in_electron_masses": {"300 K": [0.4, 0.4, 0.43, null], "600 K": [0.41, 0.42, 0.44, null], "900 K": [0.43, 0.43, 0.45, null]}, "seebeck_mass_in_electron_masses": {"300 K": [0.39, 0.39, 0.4, null], "600 K": [0.4, 0.4, 0.41, null], "900 K": [0.4, 0.4, 0.41, null]}, "highest_power_factor_over_relaxation_time_1e10_W_per_m_K2_s": {"300 K": 2.6, "600 K": null, "900 K": 13}, "doping_at_that_power_factor_per_cm3": {"300 K": 2e+19, "600 K": null, "900 K": 1e+20}, "seebeck_coefficient_at_that_power_factor_microvolt_per_K": {"300 K": -129, "600 K": null, "900 K": -136}, "gap_of_these_bands_eV": 4.71}, "structure": {"cell": {"a": 3.286, "c": 11.755}, "sites": [["Sc", "2a", 0, 0, 0], ["Ga", "2c", "1/3", "2/3", 0.25], ["O", "2b", 0, 0, 0.25], ["O", "4f", "1/3", "2/3", 0.0841]], "relaxed_in": "r²SCAN", "starting_structure": "a calculated one from the Alexandria database"}, "ground_state": {"method": "r²SCAN", "program": "dft", "energy_above_hull_meV_per_atom": 14, "magnetic_order": "none"}, "notes_on_the_results": {"notes": ["The bands are r²SCAN's, corrected by a fit to HSE06's own levels at 44 k-points. Near the edges the fit misses a point that is left out of it by about 4 meV, on average.", "The bands have a gap of 4.71 eV.", "Within 0.3 eV of their bottom, the conduction bands have minima at Γ (one valley).", "The sums count the calculated bands' states within 1.2 eV of the band edges, with BoltzTraP2's limit on the Fermi function's argument (fd._FD_XMAX) set to 60. For the second set, our script finds the mean squared velocity at each energy in bins of 0.005 meV, on up to eight randomly shifted k-meshes.", "BoltzTraP2 interpolated the bands from 198 k-points that symmetry leaves distinct, and misses further points near the edges by about 3 meV. The crystal's lattice planes lie up to 11.8 Å apart, so each k-point near a band edge was put on a line of 16 across the zone, at right angles to those planes. As a check, the sums were repeated with lines of half as many, and with a Fourier series that is smoother from one line to the next, each time with other random shifts. That changes the given tables of Seebeck coefficients and conductivities by 5% or less, with a coefficient's size taken as at least 86 μV/K and at most 500. Any that it changes by over 5%, or doesn't give, is null, as is an axis's coefficient wherever its conductivity is. So is any mass or power factor that rests on one, or itself changes by over 10%, or whose best doping isn't settled.", "A Seebeck coefficient is also null where the Fermi level would lie over 0.5 eV beyond the gap, which wasn't calculated.", "The remaining notes are on the crystal's structure and ground state.", "The crystal lies 14 meV per atom above another structure of this formula, one from the Materials Project in space group P6_3cm."]}, "run_times": {"this_property": ["r²SCAN+SOC single point with band energies, 2 runs (10 atoms, 98 k-points): 9 s (bands at 48 k-points) and 10 s (bands at 62 k-points) on 16 vCPUs (AMD EPYC).", "r²SCAN+SOC single point with band energies (10 atoms, 98 k-points, bands at 10 k-points): 12 s on 4 vCPUs (AMD EPYC).", "Gaussian-process model of a hybrid's correction to the bands, 3 runs: 2 s each on 4 vCPUs (AMD EPYC), summing to 6 s.", "HSE06+SOC single point with band energies, 2 runs (10 atoms, 50 k-points, light settings): 48 s (bands at 15 k-points) and 54 s (bands at 19 k-points) on 16 vCPUs (AMD EPYC).", "r²SCAN+SOC single point with band energies (10 atoms, 98 k-points, bands at 130 k-points): 44 s on 16 vCPUs (Intel Xeon).", "BoltzTraP2, band interpolation and Boltzmann transport, 3 runs (10 atoms, 8 bands): from 15 s (110 irreducible k-points) to 19 s (198 irreducible k-points) on 4 vCPUs (AMD EPYC), summing to 52 s.", "BoltzTraP2, band interpolation and search for valleys (10 atoms, 8 bands, 74 irreducible k-points): 2 s on 4 vCPUs (AMD EPYC).", "Together these used 49 vCPU-minutes."]}}